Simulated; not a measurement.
{"formula": "MnGeS3", "space_group": "P2_1/c", "property": "band gap and magnetic moments under pressure", "method": {"name": "r²SCAN+rVV10, from cells of slightly less and more volume with the shape and atoms relaxed, at 0 K", "program": "dft", "known_error": "In our tests of r²SCAN on nine mostly stiff crystals without moments, the gap's dE/d ln V was on average 1.0 eV from the measured one and its dE/dP 7 meV per GPa, though a soft crystal's error per GPa can be many times that, and those tests say nothing of a magnet's slopes."}, "notes": ["Its molecules, chains or layers are only weakly bound to one another, so the modulus, and any slope per GPa, is rough.", "The remaining notes are on the crystal's structure and ground state.", "A non-collinear magnetic order, of which none was calculated, may be lower.", "Without a U, the gap in r²SCAN+rVV10 of a compound with moments on an open d shell can be several times too narrow.", "r²SCAN+rVV10 can choose the wrong magnetic order, or give one to a crystal that really has none."], "caution": "The crystal's structure or ground state is in some doubt; see the notes after the results.", "structure": {"cell": {"a": 8.57, "b": 8.349, "c": 6.698, "beta": 93.41}, "sites": [["Mn", "4e", 0.011, 0.066, 0.2147], ["Ge", "4e", 0.3041, 0.6971, 0.4934], ["S", "4e", 0.0816, 0.6631, 0.9577], ["S", "4e", 0.2148, 0.0532, 0.9764], ["S", "4e", 0.4651, 0.7544, 0.7534]], "relaxed_in": "r²SCAN+rVV10", "starting_structure": "a calculated one from the Open Quantum Materials Database"}, "values": {"gap_slope_with_pressure_meV_per_GPa": -72.7, "gap_slope_with_log_volume_eV": 1.15, "least_direct_gap_slope_with_log_volume_eV": 2.19, "log_moment_slope_with_log_volume": 0.06, "hydrostatic_bulk_modulus_GPa": 15.8}, "ground_state": {"method": "r²SCAN+rVV10", "program": "dft", "energy_above_hull_meV_per_atom": 62, "band_gap_eV": 1.79, "magnetic_order": "antiferromagnetic"}, "notes_on_the_results": {"notes": ["With 2% less and more volume (steps of 0.02 in ln V), and the shape and atoms relaxed, in the same magnetic order, the pressure changes by +0.33 and −0.30 GPa, which is a bulk modulus of 15.8 GPa. Each 1% of volume changes a by 0.25%, b by 0.68% and c by 0.07%, and the angles too.", "The r²SCAN+rVV10 gap changes by −22 meV when squeezed and by +24 meV when stretched, so dE/d ln V is 1.15 eV and dE/dP is −72.7 meV per GPa.", "The least direct gap changes by −43 meV when squeezed and by +45 meV when stretched, so its dE/d ln V is 2.19 eV and its dE/dP is −138.1 meV per GPa.", "The integral of the spin density's size, which is 0.95 μB per atom, changes by −0.12% when squeezed and by +0.12% when stretched, so d ln m/d ln V is 0.06.", "The remaining notes are on the crystal's structure and ground state.", "The crystal's relaxation moved far from the starting structure."]}, "run_times": {"this_property": ["r²SCAN+rVV10 relaxation in a fixed cell, 7 runs (40 atoms, 48 k-points, spin-polarised): from 35 s (1 step) to 2.0 min (5 steps) on 16 vCPUs (AMD EPYC), summing to 10 min.", "r²SCAN+rVV10 single point with band energies, 3 runs (40 atoms, 48 k-points, bands at 36 k-points, spin-polarised): 59 to 82 s each on 16 vCPUs (AMD EPYC), summing to 3.5 min.", "Together these used 3.6 vCPU-hours."]}}